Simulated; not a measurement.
{"formula": "SrIrPdGa2", "space_group": "P4/nmm", "property": "plasma frequency and Fermi velocity", "method": {"name": "r²SCAN", "program": "The DFT code and BoltzTraP2 26.3.1", "known_error": "In our tests on 28 metals, its plasma frequencies missed the measured ones by 13% in the median and were mostly too high, most of all in the magnets Fe and FeSn, at 1.7 and 2.6 times the measured."}, "notes": ["BoltzTraP2 interpolated the bands from 270 irreducible k-points. The sums over the Fermi surface are at 300 K, without spin–orbit coupling. The plasma frequency is Drude's, unscreened. All electrons are taken to have one mean free path λ, which isn't calculated. Correlations that make electrons heavier are left out."], "structure": {"origin_choice": 2, "cell": {"a": 4.361, "c": 10.248}, "sites": [["Sr", "2c", 0.25, 0.25, 0.2365], ["Ir", "2a", 0.75, 0.25, 0], ["Pd", "2c", 0.25, 0.25, 0.6277], ["Ga", "2b", 0.75, 0.25, 0.5], ["Ga", "2c", 0.25, 0.25, 0.8819]], "relaxed_in": "r²SCAN", "starting_structure": "a calculated one from the Open Quantum Materials Database"}, "values": {"plasma_frequency_eV": 4.28, "rms_fermi_velocity_1e5_m_per_s": 5.8, "resistivity_times_mean_free_path_1e-16_ohm_m2": 16.4, "lowest_plasma_frequency_eV": 2.84, "highest_plasma_frequency_eV": 4.84, "resistivity_times_mean_free_path_along_best_axis_1e-16_ohm_m2": 13.0, "resistivity_times_mean_free_path_along_worst_axis_1e-16_ohm_m2": 34.9}, "ground_state": {"method": "r²SCAN", "program": "dft", "energy_above_hull_meV_per_atom": 33, "magnetic_order": "none"}, "notes_on_the_results": {"notes": ["The plasma frequency is 4.84 eV in the ab plane and 2.84 along c, with a root mean square of 4.28. On their own k-mesh, these sums have 0.41 states per eV and atom at the Fermi level.", "The resistivity times λ is 13.0 × 10⁻¹⁶ Ω m² in the ab plane and 34.9 along c, with a harmonic mean of 16.4."]}, "run_times": {"this_property": ["r²SCAN single point with band energies (10 atoms, 256 k-points, bands at 50 k-points): 26 s on 4 vCPUs (AMD EPYC).", "r²SCAN single point with band energies, 4 runs (10 atoms, 256 k-points): from 12 s (bands at 270 k-points) to 18 s (bands at 320 k-points) on 16 vCPUs (AMD EPYC), summing to 60 s.", "BoltzTraP2, band interpolation and Boltzmann transport, 3 runs (10 atoms, 10 bands): from 4 s (50 irreducible k-points) to 8 s (270 irreducible k-points) on 4 vCPUs (AMD EPYC), summing to 19 s.", "Together these used 19 vCPU-minutes."]}}